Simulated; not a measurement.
{"formula": "Sn3GeTe4", "space_group": "P4/mmm", "property": "relaxed structure and formation energy", "method": {"name": "r²SCAN+rVV10", "program": "our DFT code", "known_error": "On compounds with a large volume per atom in our tests, it missed measured formation enthalpies by 0.06 eV per atom and volumes by 1.7% on average. Its competing phases and elements may have used any of our builds. Put on one zero, their energies agreed within 0.13 meV per atom in nine of ten, but about one magnetic run in fifty ended in another state."}, "notes": ["A learned potential took the relaxation's first steps, and DFT finished it. No distortion of lower symmetry was looked for, except any that an order of spins or orbitals brings, so the crystal may be unstable against one.", "The values with spin–orbit coupling rest on a further run, with no atom moved. All the others leave it out. In our tests on six compounds, our DFT code and VASP differed by 0.01 eV per atom on average in the coupling's effect on the formation energy.", "The hull is built from a list of measured and predicted phases of these elements, in the same method. Most of those were relaxed by a learned potential and then loosely by DFT, which in a few left the potential's cell as it was.", "A label such as Sn1 counts that element's sites, in the structure's order.", "The formation energy is relative to grey Sn, diamond Ge and trigonal Te.", "Our list of phases has no other structure of this formula, so none was compared."], "caution": "Some of these results are doubtful; see the notes after them.", "structure": {"cell": {"a": 4.416, "c": 12.463}, "sites": [["Sn", "1a", 0, 0, 0], ["Sn", "2h", 0.5, 0.5, 0.2531], ["Ge", "1b", 0, 0, 0.5], ["Te", "1c", 0.5, 0.5, 0], ["Te", "1d", 0.5, 0.5, 0.5], ["Te", "2g", 0, 0, 0.2581]], "relaxed_in": "r²SCAN+rVV10", "before_relaxation": {"source": "a calculated one from the Alexandria database", "space_group": "P4/mmm", "cell": {"a": 4.466, "c": 12.613}, "sites": [["Sn", "1a", 0, 0, 0], ["Sn", "2h", 0.5, 0.5, 0.2529], ["Ge", "1b", 0, 0, 0.5], ["Te", "1c", 0.5, 0.5, 0], ["Te", "1d", 0.5, 0.5, 0.5], ["Te", "2g", 0, 0, 0.2585]]}}, "values": {"formation_energy_eV_per_atom": -0.199, "energy_above_hull_meV_per_atom": 31, "cohesive_energy_eV_per_atom": 3.26, "band_gap_eV": 0.0, "states_at_fermi_level_per_eV_per_atom": 0.008, "unenhanced_sommerfeld_coefficient_mJ_per_K2_per_mol_of_atoms": 0.018, "density_g_per_cm3": 6.42, "volume_Å3_per_atom": 30.38, "magnetic_order": "none", "formation_energy_with_spin_orbit_eV_per_atom": -0.187, "band_gap_with_spin_orbit_eV": 0.0, "states_at_fermi_level_with_spin_orbit_per_eV_per_atom": 0.0, "dimensions_of_bonding": 3, "is_polar": false, "nearest_neighbours_Å": {"Ge–Te": 3.01, "Sn–Te": 3.08}, "neighbours": {"Sn1": "6 Te (4 at 3.12 and 2 at 3.22 Å) [SnTe₆ octahedron]", "Sn2": "6 Te (1 at 3.08, 4 at 3.12 and 1 at 3.15 Å) [SnTe₆ octahedron]", "Ge": "6 Te (2 at 3.01 and 4 at 3.12 Å) [GeTe₆ octahedron]", "Te1": "6 Sn (4 at 3.12 and 2 at 3.15 Å)", "Te2": "2 Sn at 3.08 Å and 4 Ge at 3.12 Å", "Te3": "1 Ge at 3.01 Å and 5 Sn (4 at 3.12 and 1 at 3.22 Å)"}, "lowest_mixture_of_other_formulas": [{"formula": "SnTe", "space_group": "Fm-3m", "share_of_atoms": 0.75, "formation_energy_eV_per_atom": -0.283, "structure_is_from": "the Materials Project"}, {"formula": "GeTe", "space_group": "R-3m", "share_of_atoms": 0.25, "formation_energy_eV_per_atom": -0.069, "structure_is_from": "Alexandria"}], "energy_above_that_mixture_meV_per_atom": 31}, "notes_on_the_results": {"notes": ["The states at the Fermi level are averaged over about 0.1 eV. The mesh of k-points doesn't resolve so few, so they and the Sommerfeld coefficient are only rough.", "Through its 6 Te, Sn1 shares edges with 12 Sn, and corners with 4 Sn (Sn–Te–Sn 180°) and 2 Ge. Through its 6 Te, Sn2 shares edges with 8 Sn and 4 Ge, and corners with 6 Sn (Sn–Te–Sn 178 to 180°). Through its 6 Te, Ge shares edges with 8 Sn and 4 Ge, and corners with 2 Sn and 4 Ge (Ge–Te–Ge 180°).", "No moments survive from a start with parallel spins.", "It has no gap, as the valence and conduction bands overlap, by at least 0.03 eV.", "With spin–orbit coupling any gap is at most 0.02 eV.", "Its bands, in r²SCAN+rVV10, touch or overlap only slightly, and that functional can close a real gap."]}, "run_times": {"relaxation_and_ground_state": ["The learned potential PET-MAD, first guess at the structure, which DFT may not use (8 atoms): 15 s on 4 vCPUs (AMD EPYC).", "Our DFT code, r²SCAN+rVV10 single point, 3 runs (8 atoms): from 8 s (36 k-points, spin-polarised) to 14 s (384 k-points) on 4 vCPUs (AMD EPYC), summing to 32 s.", "Our DFT code, r²SCAN+rVV10 relaxation (8 atoms, 100 k-points, 5 steps): 15 s on 4 vCPUs (AMD EPYC).", "Our DFT code, r²SCAN+rVV10 single point with band energies, 2 runs (8 atoms, 196 k-points): 9 s (bands at 111 k-points) and 13 s (bands at 313 k-points) on 16 vCPUs (AMD EPYC).", "Our DFT code, r²SCAN+rVV10 single point with band energies, 2 runs (8 atoms, 196 k-points): 10 s (bands at 11 k-points) and 10 s (bands at 14 k-points) on 4 vCPUs (AMD EPYC).", "Our DFT code, r²SCAN+rVV10 single point with density of states (8 atoms, 147 k-points, 1,176-point k-mesh for the density of states): 7 s on 16 vCPUs (AMD EPYC).", "Our DFT code, r²SCAN+rVV10+SOC single point with density of states (8 atoms, 147 k-points, 1,176-point k-mesh for the density of states): 23 s on 16 vCPUs (AMD EPYC).", "Our DFT code, r²SCAN+rVV10+SOC single point with band energies (8 atoms, 147 k-points, bands at 14 k-points): 10 s on 16 vCPUs (AMD EPYC).", "Together these used 22 vCPU-minutes."]}}